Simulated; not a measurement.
{"formula": "InGaTeO6", "space_group": "P-31c", "property": "infrared spectrum", "method": {"name": "r²SCAN, from the harmonic vibrations at Γ and the Born charges", "program": "dft", "known_error": "In our tests of r²SCAN on 200 measured infrared and Raman lines of 41 crystals, half of the frequencies were within 1.6% and nine in ten within 7%, soft ones worst, but no intensity was compared with a measurement."}, "notes": ["By symmetry, the optical modes are 3A1g + 8Eg, seen in Raman spectra alone; 5A2u + 9Eu, seen in infrared spectra alone; and 4A1u + 5A2g, seen in neither.", "Only a few kinds of bond are examined in naming a mode's motion, so it may also stretch others.", "The lines are at their harmonic, transverse frequencies. Stability away from Γ wasn't calculated. Intensities are areas, averaged over directions and for a mole of the formula as it's written. A relative one has the largest as 100, and is null where symmetry forbids the line. Brackets give the direction of the field that is absorbed. Only the main shares of the kinetic energy are given.", "The values leave out spin–orbit coupling.", "The remaining notes are on the crystal's structure and ground state.", "The gap of an oxide of Zn, Cd, In or tetravalent Sn in r²SCAN is often half the real one."], "values": {"infrared_active_lines": 14, "strongest_line_cm-1": 519, "its_intensity_km_per_mol": 1921, "total_intensity_km_per_mol": 6132, "highest_polar_longitudinal_frequency_cm-1": 754, "lines": [{"frequency_cm-1": 106, "symmetry": "Eg", "relative_intensity": null, "raman_active": true, "kinetic_energy": "Te 44%, Ga 28%, O 28%"}, {"frequency_cm-1": 140, "symmetry": "A2g", "relative_intensity": null, "raman_active": false, "kinetic_energy": "Ga 73%, Te 22%"}, {"frequency_cm-1": 141, "symmetry": "Eu (⊥ c)", "relative_intensity": 0, "raman_active": false, "kinetic_energy": "In 94%"}, {"frequency_cm-1": 152, "symmetry": "A2u (∥ c)", "relative_intensity": 5, "raman_active": false, "kinetic_energy": "Ga 37%, Te 35%"}, {"frequency_cm-1": 158, "symmetry": "A2g", "relative_intensity": null, "raman_active": false, "kinetic_energy": "Te 57%, O 28%"}, {"frequency_cm-1": 158, "symmetry": "A2u (∥ c)", "relative_intensity": 9, "raman_active": false, "kinetic_energy": "In 44%, Ga 31%, O 24%"}, {"frequency_cm-1": 184, "symmetry": "Eu (⊥ c)", "relative_intensity": 10, "raman_active": false, "kinetic_energy": "In 71%"}, {"frequency_cm-1": 200, "symmetry": "A1u", "relative_intensity": null, "raman_active": false, "kinetic_energy": "In 98%"}, {"frequency_cm-1": 229, "symmetry": "Eu (⊥ c)", "relative_intensity": 0, "raman_active": false, "kinetic_energy": "O 89%"}, {"frequency_cm-1": 272, "symmetry": "Eg", "relative_intensity": null, "raman_active": true, "kinetic_energy": "O 68%, Ga 22%"}, {"frequency_cm-1": 303, "symmetry": "Eu (⊥ c)", "relative_intensity": 47, "raman_active": false, "kinetic_energy": "O 50%, Ga 47%"}, {"frequency_cm-1": 323, "symmetry": "Eg", "relative_intensity": null, "raman_active": true, "kinetic_energy": "O 52%, Ga 43%"}, {"frequency_cm-1": 329, "symmetry": "A2u (∥ c)", "relative_intensity": 0, "raman_active": false, "kinetic_energy": "O 66%, Te 16%"}, {"frequency_cm-1": 340, "symmetry": "Eu (⊥ c)", "relative_intensity": 8, "raman_active": false, "kinetic_energy": "O 47%, Te 34%, Ga 16%"}, {"frequency_cm-1": 353, "symmetry": "Eg", "relative_intensity": null, "raman_active": true, "kinetic_energy": "O 72%, Te 24%"}, {"frequency_cm-1": 356, "symmetry": "A2g", "relative_intensity": null, "raman_active": false, "kinetic_energy": "O 90%"}, {"frequency_cm-1": 379, "symmetry": "A1u", "relative_intensity": null, "raman_active": false, "kinetic_energy": "O 100%"}, {"frequency_cm-1": 410, "symmetry": "A1g", "relative_intensity": null, "raman_active": true, "kinetic_energy": "O 100%"}, {"frequency_cm-1": 439, "symmetry": "Eg", "relative_intensity": null, "raman_active": true, "kinetic_energy": "O 93%", "motion": "stretches Ga–O"}, {"frequency_cm-1": 445, "symmetry": "Eu (⊥ c)", "relative_intensity": 40, "raman_active": false, "kinetic_energy": "O 95%", "motion": "stretches Ga–O"}, {"frequency_cm-1": 492, "symmetry": "A2u (∥ c)", "relative_intensity": 39, "raman_active": false, "kinetic_energy": "O 84%", "motion": "stretches Ga–O"}, {"frequency_cm-1": 519, "symmetry": "Eu (⊥ c)", "relative_intensity": 100, "raman_active": false, "kinetic_energy": "O 88%", "motion": "stretches Ga–O"}, {"frequency_cm-1": 529, "symmetry": "A2g", "relative_intensity": null, "raman_active": false, "kinetic_energy": "O 93%", "motion": "stretches Ga–O"}, {"frequency_cm-1": 536, "symmetry": "Eg", "relative_intensity": null, "raman_active": true, "kinetic_energy": "O 91%", "motion": "stretches Ga–O"}, {"frequency_cm-1": 590, "symmetry": "Eg", "relative_intensity": null, "raman_active": true, "kinetic_energy": "O 100%", "motion": "stretches Te–O"}, {"frequency_cm-1": 599, "symmetry": "A1g", "relative_intensity": null, "raman_active": true, "kinetic_energy": "O 100%", "motion": "stretches Ga–O"}, {"frequency_cm-1": 610, "symmetry": "A1u", "relative_intensity": null, "raman_active": false, "kinetic_energy": "O 99%", "motion": "stretches Ga–O"}, {"frequency_cm-1": 621, "symmetry": "Eu (⊥ c)", "relative_intensity": 7, "raman_active": false, "kinetic_energy": "O 100%", "motion": "stretches Te–O"}, {"frequency_cm-1": 638, "symmetry": "A2u (∥ c)", "relative_intensity": 36, "raman_active": false, "kinetic_energy": "O 89%", "motion": "stretches Te–O"}, {"frequency_cm-1": 680, "symmetry": "Eg", "relative_intensity": null, "raman_active": true, "kinetic_energy": "O 96%", "motion": "stretches Te–O"}, {"frequency_cm-1": 703, "symmetry": "Eu (⊥ c)", "relative_intensity": 19, "raman_active": false, "kinetic_energy": "O 96%", "motion": "stretches Te–O"}, {"frequency_cm-1": 723, "symmetry": "A1u", "relative_intensity": null, "raman_active": false, "kinetic_energy": "O 99%", "motion": "stretches Te–O"}, {"frequency_cm-1": 727, "symmetry": "A1g", "relative_intensity": null, "raman_active": true, "kinetic_energy": "O 100%", "motion": "stretches Te–O"}, {"frequency_cm-1": 748, "symmetry": "A2g", "relative_intensity": null, "raman_active": false, "kinetic_energy": "O 84%", "motion": "stretches Te–O"}]}, "structure": {"cell": {"a": 5.081, "c": 9.195}, "sites": [["In", "2b", 0, 0, 0], ["Ga", "2c", "1/3", "2/3", 0.25], ["Te", "2d", "2/3", "1/3", 0.25], ["O", "12i", 0.0073, 0.36, 0.6351]], "relaxed_in": "r²SCAN", "starting_structure": "a calculated one from the Alexandria database"}, "ground_state": {"method": "r²SCAN", "program": "dft", "energy_above_hull_meV_per_atom": 14, "magnetic_order": "none"}, "notes_on_the_results": {"notes": ["The Born charges, as means over directions and each element's atoms, are 3.81 for In, 3.17 for Ga, 5.00 for Te and −2.00 for O. A line's dipole needn't follow from the mean Born charges, since their principal values run from 2.32 to 3.60 for Ga and from −2.62 to −1.24 for O."]}, "run_times": {"this_property": ["r²SCAN DFPT Γ-point phonons, permittivity and Born charges with their ground state (18 atoms, 75 k-points, further k-points of its own for the field's response): 48 s on 16 vCPUs (AMD EPYC)."]}}